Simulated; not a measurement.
{"formula": "C28H22N4O2", "space_group": "P-1", "property": "orbital make-up of the electronic states", "method": {"name": "r²SCAN+rVV10, with Löwdin's projections of the states", "program": "our DFT code", "known_error": "In our tests on 61 crystals, our DFT code and VASP agreed within 0.05 eV on a centre and 1 point on a share nine times in ten, but another choice of orbitals often changes a share by 10 to 60% of itself, and typically moves a centre by 0.1 eV, or by 0.3 for an early metal's d and 0.7 for a metal's p."}, "notes": ["Our DFT code projects the states on free atoms' orbitals, made orthogonal by Löwdin's method, and our own script averages over energy, so counts and shares are approximate.", "A shell's centre is the mean energy of the middle 80% of its filled states, over all its element's atoms, and its marks are the means around their 10% and 90% points. Its count includes its share of the bonds, so a formally empty shell has one too.", "Energies are from the valence-band top, and states are counted down to −12 eV. A shell may have gaps between its marks, so its centre is a mean and needn't be a level. Weight in a distant band can pull a mark far out, and the centre too.", "The shares of the highest filled and the lowest empty state are means over any states that are degenerate with them. Those within 0.3 eV can differ, since a flatter band nearby can outweigh that state.", "The rest of the states lies in shells that aren't named, such as most elements' outer s, or in no orbital, as between the atoms.", "The remaining notes are on the crystal's structure and ground state.", "In a crystal of molecules, the gap in r²SCAN+rVV10 was typically 35 to 45% narrower than by G₀W₀ in our tests."], "caution": "Some of these results are doubtful; see the notes after them.", "values": {"filled_shells": {"C 2p": {"electrons_per_atom": 2.8, "centre_eV": -4.73, "lower_mark_eV": -9.5, "upper_mark_eV": -1.0}, "H 1s": {"electrons_per_atom": 0.7, "centre_eV": -5.9, "lower_mark_eV": -10.1, "upper_mark_eV": -3.1}, "O 2p": {"electrons_per_atom": 4.6, "centre_eV": -3.23, "lower_mark_eV": -6.6, "upper_mark_eV": -0.7}, "N 2p": {"electrons_per_atom": 3.4, "centre_eV": -5.22, "lower_mark_eV": -10.3, "upper_mark_eV": -0.7}}, "shares_within_0.3_eV_of_the_valence_band_top_percent": {"N 2p": 58, "C 2p": 24, "O 2p": 17, "the rest": 1}, "shares_within_0.3_eV_of_the_conduction_band_bottom_percent": {"C 2p": 57, "N 2p": 25, "O 2p": 14, "the rest": 3}, "shares_of_the_highest_filled_state_percent": {"N 2p": 57, "C 2p": 24, "O 2p": 18, "the rest": 1}, "shares_of_the_lowest_empty_state_percent": {"C 2p": 58, "N 2p": 25, "O 2p": 14, "the rest": 3}}, "structure": {"cell": {"a": 5.413, "b": 7.608, "c": 12.926, "alpha": 93.57, "beta": 94.08, "gamma": 89.73}, "sites": [["C", "2i", -0.0006, 0.2455, 0.041], ["C", "2i", 0.0231, 0.1248, 0.3612], ["C", "2i", 0.0271, 0.1801, 0.2524], ["C", "2i", 0.1759, 0.8783, 0.8138], ["C", "2i", 0.1896, 0.8461, 0.9183], ["C", "2i", 0.2021, 0.3035, 0.1061], ["C", "2i", 0.2176, 0.2714, 0.2111], ["C", "2i", 0.2457, 0.4224, 0.6805], ["C", "2i", 0.2584, 0.3845, 0.7845], ["C", "2i", 0.3586, 0.7716, 0.2373], ["C", "2i", 0.3695, 0.7323, 0.3411], ["C", "2i", 0.4334, 0.3661, 0.6179], ["C", "2i", 0.428, 0.4226, 0.51], ["C", "2i", 0.4566, 0.2883, 0.8257], ["H", "2i", 0.0111, 0.7297, 0.0409], ["H", "2i", 0.0907, 0.4973, 0.6484], ["H", "2i", 0.1137, 0.4326, 0.8327], ["H", "2i", 0.1603, 0.1479, 0.5121], ["H", "2i", 0.2042, 0.8479, 0.206], ["H", "2i", 0.2227, 0.7758, 0.3895], ["H", "2i", 0.3203, 0.9509, 0.7815], ["H", "2i", 0.3474, 0.8939, 0.9683], ["H", "2i", 0.3508, 0.3753, 0.0758], ["H", "2i", 0.3768, 0.3178, 0.2601], ["H", "2i", 0.4664, 0.2593, 0.907], ["O", "2i", 0.1111, -0.0016, 0.6201], ["N", "2i", 0.1651, 0.2058, 0.4422], ["N", "2i", 0.3002, 0.3501, 0.4302]], "relaxed_in": "r²SCAN+rVV10", "starting_structure": "a measured one from the Crystallography Open Database"}, "ground_state": {"method": "r²SCAN+rVV10", "program": "our DFT code", "energy_above_hull_meV_per_atom": 229, "magnetic_order": "none"}, "notes_on_the_results": {"notes": ["What a shell has below the lowest energy that is counted, as in the 2s bands of N, O and F, is left out, so its count can be short. That limit may run through a band here, so the marks and centres of H 1s and N 2p may depend on it."]}, "run_times": {"this_property": ["Our DFT code, r²SCAN+rVV10 single point with density of states (56 atoms, 60 k-points, 440-point k-mesh for the density of states): 1.9 min on 16 vCPUs (AMD EPYC)."]}}